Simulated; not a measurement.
{"formula": "Ti3FeRh2", "space_group": "Cmmm", "property": "electric field gradients and quadrupole couplings", "method": {"name": "r²SCAN", "program": "dft", "known_error": "In our tests on 74 crystals, none a known magnet or with a U, 83 quadrupole couplings lay typically 10% from the measured ones, but small ones can be far off, and in four salts with nearly degenerate d orbitals Fe's Mössbauer splittings were mostly 1.6 to 3 times too large."}, "notes": ["The gradients are for atoms at rest. Vzz is the tensor's principal value of largest size. A coupling is the size of eQVzz/h, for the isotope's tabulated quadrupole moment Q (Stone, IAEA, INDC(NDS)-0833, 2021). A site's number counts its element's sites in the structure's order.", "The gradients are those of the magnetic state, whose order, uneven filling of the orbitals or slight distortion can give a site a gradient or an asymmetry that the structure's symmetry forbids. Where it makes a site's atoms differ, the largest is given. An NQR line leaves out the hyperfine field of that order, which would split it.", "The remaining notes are on the crystal's structure and ground state.", "r²SCAN puts the magnetic metals Cr, Fe and Co too low in energy beside many of their compounds, so one that has been made can seem unstable, most of all where that element is among its competing phases.", "r²SCAN can give a metal moments that are too large, or that the real one lacks, and can choose the wrong order."], "caution": "Some of these results are doubtful; see the notes after them.", "structure": {"cell": {"a": 4.333, "b": 12.981, "c": 3.054}, "sites": [["Ti", "2a", 0, 0, 0], ["Ti", "4i", 0, 0.3408, 0], ["Fe", "2c", 0.5, 0, 0.5], ["Rh", "4j", 0, 0.1687, 0.5]], "relaxed_in": "r²SCAN", "starting_structure": "a calculated one, made by putting other elements into a structure from the Materials Project or the Crystallography Open Database and relaxing it with the learned potential PET-OMat"}, "values": {"sites": {"Ti1": {"Vzz_1e21_V_per_m2": -0.63, "asymmetry": 0.7, "Vzz_axis": "along a", "isotope": "49Ti", "quadrupole_coupling_size_MHz": 3.75, "highest_NQR_line_MHz": 0.762}, "Ti2": {"Vzz_1e21_V_per_m2": -0.05, "asymmetry": 0.63, "Vzz_axis": "along b", "isotope": "49Ti", "quadrupole_coupling_size_MHz": 0.296, "highest_NQR_line_MHz": 0.061}, "Fe": {"Vzz_1e21_V_per_m2": -2.23, "asymmetry": 0.13}, "Rh": {"Vzz_1e21_V_per_m2": 1.68, "asymmetry": 0.7}}}, "ground_state": {"method": "r²SCAN", "program": "dft", "energy_above_hull_meV_per_atom": 17, "magnetic_order": "ferromagnetic"}, "notes_on_the_results": {"notes": ["At Ti2, a coarser mesh of k-points changes the gradient by 32%.", "At Fe and Rh, a coarser mesh of k-points may change the gradient by up to a quarter, or by 0.04 × 10²¹ V/m² where it is small."]}, "run_times": {"this_property": ["r²SCAN single point with electric field gradients, 2 runs (6 atoms, spin-polarised): 43 s (2,176 k-points) and 54 s (4,480 k-points) on 16 vCPUs (AMD EPYC)."]}}